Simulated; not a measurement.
{"formula": "Ba2PdCrO6", "space_group": "P-3m1", "property": "lattice thermal conductivity", "of": {"temperature_K": 300}, "method": {"name": "harmonic phonons by finite displacements in r²SCAN", "program": "Our DFT code for the forces and phonopy 4.13 for the interpolation, with our own scripts for the force constants and sums", "known_error": "In our tests of r²SCAN, 11 of 136 crystals with a measured structure had an imaginary mode, and in 7 crystals whose lowest mode was at 20i to 73i cm⁻¹, VASP's lay within 9 cm⁻¹ of it."}, "notes": ["The remaining notes are on the crystal's structure and ground state.", "r²SCAN can choose the wrong magnetic order, or give one to a crystal that really has none."], "caution": "Some of these results are doubtful; see the notes after them.", "structure": {"cell": {"a": 5.739, "c": 4.968}, "sites": [["Ba", "2d", "1/3", "2/3", 0.2452], ["Pd", "1a", 0, 0, 0], ["Cr", "1b", 0, 0, 0.5], ["O", "6i", 0.1531, 0.8469, 0.7377]], "relaxed_in": "r²SCAN", "starting_structure": "a calculated one from the Alexandria database"}, "values": {"conductivity_W_per_m_K": null}, "ground_state": {"method": "r²SCAN", "program": "our DFT code", "energy_above_hull_meV_per_atom": 160, "magnetic_order": "ferromagnetic", "kind_of_order_is_decided_in_this_method": false}, "notes_on_the_results": {"notes": ["No conductivity was calculated, since the Boltzmann equation needs every phonon to be real.", "With so small a gap the electrons are smeared by 0.15 eV, as a metal's are, which can put some of them across it.", "There are imaginary modes at 2 of the 4 wavevectors that were calculated. The lowest calculated mode is 43i cm⁻¹ at M. It has 42% of its kinetic energy on O, 42% on Pd and 17% on Cr, and moves the atoms mostly along c. So the crystal would distort at 0 K, unless zero-point motion prevents it. Heat can make such a structure stable, which harmonic phonons can't show.", "The remaining notes are on the crystal's structure and ground state.", "The magnetic order is undecided, since the lowest states are too close to rank with confidence.", "The gap depends on the order: in r²SCAN and on the same k-points, another state, with opposed spins and no net moment, has a gap that is 0.11 eV wider.", "Without a U, the gap in r²SCAN of a compound with moments on an open d shell can be several times too narrow."]}, "run_times": {"this_property": ["Our DFT code, r²SCAN single point, 57 runs (spin-polarised): from 12 s (10 atoms, 576 k-points) to 6.8 min (20 atoms, 648 k-points) on 16 vCPUs, summing to 1.9 h.", "phonopy, phonon spectrum and thermal properties from given force constants (10 atoms): 2 s on 4 vCPUs (Intel Xeon).", "phonopy, phonon density of states from given force constants (10 atoms): 2 s on 4 vCPUs (Intel Xeon).", "Together these used 31 vCPU-hours."]}}